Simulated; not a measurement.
{"material": "P6₃/mmc Zr(10-10) on Pnnm NiSb₂(010)", "family": "joints between two conductors", "design": {"substrate": "NiSb2", "film": "Zr", "fit": 1}, "method": "One abrupt interface between two stoichiometric slabs in vacuum, at 0 K, with the film strained to the substrate. Indices are on the axes of each space group's standard setting. Each crystal was relaxed beforehand in r²SCAN+rVV10 in VASP. The learned potential PET-MAD ranked its faces and endings, and with D3 chose the arrangement, and but for magnetic metals and some other magnets set the film's thinning and inner displacements and each slab's far face, which DFT holds as they are. r²SCAN+rVV10 in our DFT code (PAW, 480 eV, dipole correction) relaxed up to 6 Å on each side of the interface, and the same atoms of each slab alone, for up to three pairs of endings. The values are those of the pair with the highest work of separation less the cost of its two cuts, which is the potential's less what the bare slabs gain in DFT.", "check_against_measurements": {"summary": "The works were compared with published values for 30 pairs. The 6 pairs of solid elements, whose values rest on estimated surface energies, were 0.27 J/m² off (root mean square), but the 24 of a metal on a carbide, nitride or boride, mostly measured as liquid drops and then raised by 28% (the median by which the solid metals' calculated surface energies exceed their liquids' measured surface tensions), were 1.3 J/m² too high on average, and their differences hardly beat predicting none (1.15 against 1.26 J/m²). The work functions of 41 faces, nearly all of elements, were 0.31 eV off, and 0.11 eV too low on average. Works between other compounds, and the distance, are unchecked. About a fifth of the library was added after this comparison: most of its magnets, ordered alloys and semimetals, every crystal of over 24 atoms, and those with Pr, Nd or a noble gas.", "properties": {"work of separation": {"bar": "missed, with an error in a change of 1.18 J/m², against a bar of 0.45 and 1.44 for predicting no change", "least_change_taken_as_resolved": "1.45 J/m²"}, "contact potential": {"bar": "missed, with an error in a change of 0.41 eV, against a bar of 0.30 and 0.82 for predicting no change", "least_change_taken_as_resolved": "0.45 eV"}}}, "warnings": ["Nothing tests how far the two crystals would react in time, or whether this interface could be grown. Other faces, endings or oxygen contents can give very different values."], "caution": "Some of these results are doubtful; see the notes after them.", "substrate": {"formula": "NiSb2", "space_group": "Pnnm", "lattice_lengths_A": [5.172, 6.294, 3.848], "face": "(010)", "cells_in_the_ending": 1, "outer_planes_before_relaxing": "Sb, Ni at 0.9 Å, Sb at 1.8 Å", "on_the_relaxed_bare_face": "each element's outermost atom lies at a depth of 0.0 Å for Sb and 1.1 Å for Ni", "bare_work_function_eV": 4.69}, "film": {"formula": "Zr", "space_group": "P6_3/mmc", "lattice_lengths_A": [3.236, 3.236, 5.14], "face": "(10-10)", "cells_in_the_ending": 1, "outer_planes_before_relaxing": "Zr, Zr at 0.9 Å, Zr at 2.8 Å", "note": "The lattice lengths are the unstrained crystal's, and the bare levels the strained film's.", "bare_work_function_eV": 3.87}, "fit": "6 cells of Zr(10-10) on 5 of NiSb₂(010), with [0001] along [100], in 99.5 Å² and 120 atoms; the film is strained by +0.6% and −0.9% in the plane and +0.4% along its normal", "values": {"work_of_separation_J_per_m2": 3.52, "shortest_distance_across_A": 2.74, "contact_potential_eV": -0.83}, "standard_errors": {}, "definitions": {"work_of_separation_J_per_m2": "The energy to part the interface into two relaxed slabs, with the film still strained.", "shortest_distance_across_A": "The shortest distance between an atom of the substrate and one of the film.", "contact_potential_eV": "The film's work function less the substrate's, on the bare faces that join."}, "search": ["the learned potential PET-MAD, with D3's dispersion, relaxed 32 placings, and has a work of separation of 3.45 J/m² for this one", "NiSb₂ ends, before relaxing and in one cell of its face, in Sb, Ni at 0.9 Å, Sb at 1.8 Å", "Zr ends, before relaxing and in one cell of its face, in Zr, Zr at 0.9 Å, Zr at 2.8 Å"], "other_endings": [], "bonding": "shortest distance across 2.74 Å (Zr–Ni, the film's atom first); contacts within 1.17 times their covalent radii and 0.7 Å of both atoms' shortest: Zr–Ni 15.1 per nm² at 2.74–3.49 Å, Zr–Sb 34.2 per nm² at 2.80–3.30 Å", "structure": {"cell_A": [[0.0, 5.172, 0.0], [-19.24, 0.0, 0.0], [0.0, 0.0, 38.4]], "symbols": "Sb Ni Sb Sb Ni Sb Sb Ni Sb Sb Ni Sb Sb Ni Sb Sb Ni Sb Sb Ni Sb Sb Ni Sb Sb Ni Sb Sb Ni Sb Sb Ni Sb Sb Ni Sb Sb Ni Sb Sb Ni Sb Sb Ni Sb Sb Ni Sb Sb Ni Sb Sb Ni Sb Sb Ni Sb Sb Ni Sb Zr Zr Zr Zr Zr Zr Zr Zr Zr Zr Zr Zr Zr Zr Zr Zr Zr Zr Zr Zr Zr Zr Zr Zr Zr Zr Zr Zr Zr Zr Zr Zr Zr Zr Zr Zr Zr Zr Zr Zr Zr Zr Zr Zr Zr Zr Zr Zr Zr Zr Zr Zr Zr Zr Zr Zr Zr Zr Zr Zr", "substrate_atoms": 60, "positions_from_the_learned_potential_A": [[-15.39, 3.72, 6.87], [-13.47, 2.54, 7.98], [-15.39, 0.97, 8.5], [-13.47, 3.74, 10.1], [-15.39, 0.01, 10.94], [-13.47, 1.45, 11.82], [-15.38, 4.02, 13.17], [-13.45, 2.56, 14.08], [-15.36, 1.09, 14.95], [-13.42, 3.72, 16.3], [-15.28, 5.1, 17.22], [-13.4, 1.37, 18.04], [-11.55, 3.72, 6.87], [-9.62, 2.54, 7.98], [-11.54, 0.97, 8.5], [-9.62, 3.74, 10.1], [-11.54, 0.01, 10.94], [-9.62, 1.45, 11.82], [-11.54, 4.01, 13.16], [-9.63, 2.56, 14.08], [-11.54, 1.08, 14.95], [-9.67, 3.72, 16.3], [-11.54, 5.08, 17.24], [-9.69, 1.37, 18.04], [-7.7, 3.72, 6.87], [-5.77, 2.54, 7.98], [-7.7, 0.97, 8.5], [-5.77, 3.74, 10.1], [-7.7, 0.01, 10.94], [-5.77, 1.45, 11.82], [-7.71, 4.02, 13.17], [-5.8, 2.58, 14.1], [-7.72, 1.1, 14.95], [-5.86, 3.73, 16.33], [-7.8, 5.1, 17.22], [-5.89, 1.34, 18.12], [-3.85, 3.72, 6.87], [-1.93, 2.54, 7.98], [-3.85, 0.97, 8.5], [-1.92, 3.74, 10.1], [-3.85, 0.01, 10.94], [-1.92, 1.45, 11.82], [-3.85, 4.03, 13.2], [-1.92, 2.58, 14.12], [-3.87, 1.14, 14.94], [-1.92, 3.66, 16.44], [-3.98, 5.15, 17.15], [-1.92, 0.93, 18.24], [-0.0, 3.72, 6.87], [-17.32, 2.54, 7.98], [-0.0, 0.97, 8.5], [-17.32, 3.74, 10.1], [-0.0, 0.01, 10.94], [-17.32, 1.45, 11.82], [-19.24, 4.03, 13.2], [-17.28, 2.58, 14.1], [-19.22, 1.14, 14.94], [-17.22, 3.74, 16.33], [-19.1, 5.15, 17.16], [-17.19, 1.34, 18.11], [-8.35, 1.02, 31.53], [-6.75, 3.6, 30.61], [-6.74, 1.02, 28.84], [-5.14, 3.61, 27.9], [-8.34, 1.02, 26.06], [-6.74, 3.6, 25.1], [-6.73, 1.02, 23.26], [-5.08, 3.51, 22.21], [-8.05, 1.19, 20.41], [-6.59, 3.84, 19.36], [-11.56, 1.02, 31.53], [-9.96, 3.6, 30.61], [-9.95, 1.02, 28.84], [-8.35, 3.61, 27.9], [-11.55, 1.02, 26.06], [-9.94, 3.6, 25.1], [-9.93, 1.08, 23.14], [-8.3, 3.69, 22.19], [-11.55, 1.22, 20.36], [-9.86, 3.9, 19.39], [-14.77, 1.02, 31.53], [-13.16, 3.6, 30.61], [-13.16, 1.02, 28.84], [-11.55, 3.61, 27.9], [-14.75, 1.02, 26.06], [-13.15, 3.6, 25.1], [-13.18, 1.08, 23.14], [-11.55, 3.71, 22.19], [-15.05, 1.19, 20.4], [-13.25, 3.89, 19.39], [-17.97, 1.02, 31.53], [-16.37, 3.6, 30.61], [-16.36, 1.02, 28.84], [-14.76, 3.61, 27.9], [-17.96, 1.02, 26.06], [-16.36, 3.6, 25.1], [-16.39, 1.02, 23.25], [-14.81, 3.69, 22.19], [-18.3, 0.89, 20.69], [-16.52, 3.85, 19.36], [-1.94, 1.02, 31.53], [-0.34, 3.6, 30.61], [-0.33, 1.02, 28.84], [-17.97, 3.61, 27.9], [-1.93, 1.02, 26.06], [-0.32, 3.6, 25.1], [-0.31, 0.98, 23.46], [-18.03, 3.51, 22.2], [-1.95, 1.0, 20.98], [-0.43, 3.44, 19.19], [-5.15, 1.02, 31.53], [-3.54, 3.6, 30.61], [-3.54, 1.02, 28.84], [-1.93, 3.61, 27.9], [-5.13, 1.02, 26.06], [-3.53, 3.6, 25.1], [-3.56, 0.99, 23.47], [-1.94, 3.59, 22.26], [-4.82, 0.89, 20.71], [-3.44, 3.44, 19.19]], "relaxed_positions_A": [[-15.39, 3.72, 6.87], [-13.47, 2.54, 7.98], [-15.39, 0.97, 8.5], [-13.47, 3.74, 10.1], [-15.39, 0.01, 10.94], [-13.47, 1.45, 11.82], [-15.4, 4.04, 13.19], [-13.46, 2.58, 14.06], [-15.39, 1.13, 14.93], [-13.42, 3.7, 16.28], [-15.27, 5.07, 17.17], [-13.39, 1.34, 18.05], [-11.55, 3.72, 6.87], [-9.62, 2.54, 7.98], [-11.54, 0.97, 8.5], [-9.62, 3.74, 10.1], [-11.54, 0.01, 10.94], [-9.62, 1.45, 11.82], [-11.55, 4.02, 13.16], [-9.63, 2.58, 14.06], [-11.55, 1.1, 14.92], [-9.68, 3.7, 16.28], [-11.55, 5.06, 17.19], [-9.7, 1.34, 18.04], [-7.7, 3.72, 6.87], [-5.77, 2.54, 7.98], [-7.7, 0.97, 8.5], [-5.77, 3.74, 10.1], [-7.7, 0.01, 10.94], [-5.77, 1.45, 11.82], [-7.7, 4.04, 13.19], [-5.77, 2.61, 14.1], [-7.71, 1.13, 14.93], [-5.79, 3.77, 16.38], [-7.82, 5.07, 17.17], [-6.02, 1.26, 18.21], [-3.85, 3.72, 6.87], [-1.93, 2.54, 7.98], [-3.85, 0.97, 8.5], [-1.92, 3.74, 10.1], [-3.85, 0.01, 10.94], [-1.92, 1.45, 11.82], [-3.85, 4.1, 13.23], [-1.93, 2.66, 14.07], [-3.82, 1.23, 15.04], [-1.93, 3.8, 16.36], [-3.93, 5.29, 17.3], [-1.93, 0.34, 18.97], [-0.0, 3.72, 6.87], [-17.32, 2.54, 7.98], [-0.0, 0.97, 8.5], [-17.32, 3.74, 10.1], [-0.0, 0.01, 10.94], [-17.32, 1.45, 11.82], [-19.24, 4.1, 13.23], [-17.32, 2.61, 14.1], [-19.27, 1.23, 15.04], [-17.3, 3.77, 16.38], [-19.16, 5.29, 17.31], [-17.07, 1.26, 18.21], [-8.36, 0.99, 31.47], [-6.75, 3.58, 30.55], [-6.75, 0.99, 28.77], [-5.14, 3.58, 27.83], [-8.34, 0.99, 25.99], [-6.74, 3.57, 25.03], [-6.74, 0.94, 23.16], [-5.05, 3.37, 22.09], [-8.08, 1.12, 20.43], [-6.68, 3.76, 19.36], [-11.56, 0.99, 31.47], [-9.96, 3.58, 30.55], [-9.95, 0.99, 28.77], [-8.35, 3.58, 27.83], [-11.55, 0.99, 25.99], [-9.95, 3.57, 25.03], [-9.93, 1.02, 23.14], [-8.32, 3.62, 22.18], [-11.55, 1.14, 20.38], [-9.88, 3.86, 19.35], [-14.77, 0.99, 31.47], [-13.16, 3.58, 30.55], [-13.16, 0.99, 28.77], [-11.56, 3.58, 27.83], [-14.76, 0.99, 25.99], [-13.15, 3.57, 25.03], [-13.17, 1.02, 23.14], [-11.55, 3.66, 22.16], [-15.02, 1.12, 20.43], [-13.22, 3.86, 19.35], [-17.98, 0.99, 31.47], [-16.37, 3.58, 30.55], [-16.37, 0.99, 28.77], [-14.76, 3.58, 27.83], [-17.96, 0.99, 25.99], [-16.36, 3.57, 25.03], [-16.36, 0.94, 23.16], [-14.78, 3.62, 22.17], [-18.54, 0.55, 20.55], [-16.41, 3.76, 19.36], [-1.94, 0.99, 31.47], [-0.34, 3.58, 30.55], [-0.33, 0.99, 28.77], [-17.97, 3.58, 27.83], [-1.93, 0.99, 25.99], [-0.33, 3.57, 25.03], [-0.21, 1.03, 23.43], [-18.05, 3.37, 22.09], [-1.93, 2.05, 21.18], [-0.25, 2.96, 18.71], [-5.15, 0.99, 31.47], [-3.54, 3.58, 30.55], [-3.54, 0.99, 28.77], [-1.94, 3.58, 27.83], [-5.14, 0.99, 25.99], [-3.53, 3.57, 25.03], [-3.65, 1.02, 23.43], [-1.93, 4.45, 21.96], [-4.56, 0.55, 20.55], [-3.61, 2.96, 18.71]], "largest_force_eV_per_A": 0.058}, "notes_on_the_results": {"warnings": ["The joined cell has rearranged, moving an atom of Sb in NiSb₂ by 1.4 Å and an atom of Zr in Zr by 1.3 Å, and another search could end elsewhere."]}, "run_times": ["structure search with the learned potential PET-MAD and D3 (120 atoms): 195 s on 16 vCPUs (AMD EPYC).", "r²SCAN+rVV10 relaxation of a slab in our DFT code, 3 runs (60 to 120 atoms): 101 to 1,500 s each on 16 vCPUs (AMD EPYC, Intel Xeon).", "r²SCAN+rVV10 single point of a slab in our DFT code, 3 runs (60 to 120 atoms): 20 to 250 s each on 16 vCPUs (AMD EPYC, Intel Xeon)."]}